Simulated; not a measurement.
{"material": "amorphous Ba₀.₈Ti₀.₂O₁.₂ on 4H-SiC", "family": "amorphous insulators on GaN and silicon carbide", "design": {"channel": "4H-SiC", "host": "Ba", "guest": "Ti", "share": 0.2, "nitrogen": 0}, "what": "one cell of amorphous Ba₀.₈Ti₀.₂O₁.₂", "formula": "Ba32Ti8O48", "method": "Quenched from the melt with the learned potential PET-MAD, which also gave the vibrations, and relaxed with its cell in r²SCAN (our DFT code). The gap with vibrations is from one snapshot, so its difference from the gap at rest is noisy. A gap is at Γ. It passes over one filled level for every 20 anions, and up to as many empty ones that are spread over fewer than ten atoms. The optical permittivity is from r²SCAN in VASP.", "check_against_measurements": {"summary": "Barriers for holes were compared with 18 photoemission values from three groups, mostly of simple oxides on GaN. A change of insulator within one group's values was 0.63 eV off, against 1.03 eV for predicting no change, but among the metal oxides alone it was hardly better than predicting no change. Barriers for electrons failed the same check (1.6 eV off, no better than no change), and oxynitrides, the interface's own dipole and the other properties are unchecked.", "properties": {"barrier for holes": {"bar": "missed, with an error in a change of 0.63 eV, where 0.5 was allowed and predicting no change gives 1.03", "least_change_taken_as_resolved": "0.65 eV"}}, "failed": {"barrier for electrons": "an error in a change of 1.63 eV, against a bar of 0.50 and 1.60 for predicting no change"}}, "known_limit": "Against 12 measured cases on GaN and SiC, ten of this method's conduction edges were within about 0.8 eV, as often high as low. MgO's was about 3 eV too low, and that of an oxide of Al and Ti 1.5 eV too high. So a change in the barrier for electrons between insulators was no better than predicting none.", "caveats": ["By our own rule, a cell is partly crystallised if its cations' strongest Bragg peak is over half a perfect crystal's. Glassy ones have 0.15 to 0.4 of it, and some lie between.", "The hybrid's gaps of these glasses can miss those of real films by about 2 eV either way. Silica's is 9.9 eV against a measured 8.9 (Afanas'ev and Stesmans, 2000), and MgO's barriers on GaN are 2.3 eV for holes and 0.1 for electrons, against a measured 1.2 and 2.8 (Supardan and colleagues, 2019)."], "quench_ps": 13.8, "partly_crystallised": false, "density_g_cm3": 4.672, "optical_permittivity_zz": 3.36, "gap_ev": {"r2scan": 2.841, "hse06": 3.678, "dielectric_dependent_pbe0": 4.775, "dielectric_dependent_pbe0_with_vibrations": 4.503}, "cations": {"Ba": {"anions_around": 5.312, "median_bond_angstrom": 2.691}, "Ti": {"anions_around": 4.0, "median_bond_angstrom": 1.823}}, "largest_force_left_ev_angstrom": 0.023, "structure_from_learned_potential": {"lattice_angstrom": [[12.53, 0.0, 0.0], [0.0, 12.53, 0.0], [0.0, 0.0, 12.53]], "sites_fractional": [["Ti", 0.2234, 0.3144, 0.76], ["Ba", 0.5449, 0.3266, 0.1833], ["Ti", 0.9071, 0.8255, 0.2195], ["O", 0.4108, 0.6497, 0.0318], ["Ba", 0.5489, 0.3129, 0.7707], ["Ti", 0.2759, 0.8446, 0.2596], ["O", 0.5698, 0.9086, 0.5526], ["O", 0.2417, 0.4067, 0.6484], ["Ba", 0.5756, 0.5826, 0.9321], ["Ti", 0.7364, 0.3398, 0.9837], ["Ba", 0.755, 0.6154, 0.2398], ["Ba", 0.107, 0.6486, 0.1808], ["O", 0.4191, 0.9675, 0.9239], ["O", 0.8479, 0.4246, 0.9473], ["Ba", 0.0599, 0.8401, 0.449], ["Ba", 0.118, 0.2807, 0.5316], ["O", 0.6946, 0.4857, 0.7545], ["Ba", 0.2774, 0.1372, 0.9743], ["O", 0.9722, 0.9492, 0.2521], ["O", 0.3965, 0.2037, 0.1248], ["O", 0.7297, 0.2404, 0.8759], ["O", 0.6015, 0.7058, 0.3706], ["Ba", 0.7899, 0.0819, 0.1909], ["Ti", 0.897, 0.1225, 0.5266], ["O", 0.9383, 0.8586, 0.8025], ["Ba", 0.3453, 0.0212, 0.736], ["Ba", 0.3023, 0.4878, 0.9733], ["O", 0.178, 0.9855, 0.8738], ["O", 0.2267, 0.2646, 0.3769], ["Ti", 0.5961, 0.5911, 0.4573], ["O", 0.5282, 0.1087, 0.7486], ["Ba", 0.295, 0.8032, 0.9372], ["Ba", 0.7982, 0.044, 0.8461], ["O", 0.8841, 0.6342, 0.7336], ["Ba", 0.4381, 0.6298, 0.2307], ["O", 0.0266, 0.0601, 0.4991], ["O", 0.5976, 0.3884, 0.9852], ["Ba", 0.5531, 0.1018, 0.973], ["O", 0.8903, 0.8294, 0.5775], ["O", 0.7038, 0.6178, 0.5571], ["O", 0.2117, 0.6153, 0.8571], ["O", 0.4606, 0.5845, 0.5037], ["Ba", 0.8059, 0.761, 0.9425], ["Ba", 0.7208, 0.3115, 0.4214], ["O", 0.7647, 0.8449, 0.2268], ["O", 0.3661, 0.8125, 0.6914], ["O", 0.945, 0.7228, 0.3147], ["O", 0.6743, 0.2931, 0.6082], ["Ba", 0.8359, 0.3282, 0.712], ["O", 0.4189, 0.8572, 0.2507], ["Ba", 0.2552, 0.6372, 0.6718], ["Ba", 0.0276, 0.5301, 0.8923], ["O", 0.125, 0.482, 0.0733], ["O", 0.2362, 0.9462, 0.3561], ["O", 0.673, 0.6609, 0.0794], ["O", 0.0852, 0.7591, 0.6423], ["O", 0.3874, 0.4423, 0.2462], ["O", 0.2038, 0.1825, 0.6985], ["Ba", 0.5938, 0.1105, 0.5539], ["Ba", 0.0664, 0.0089, 0.7142], ["O", 0.2477, 0.7172, 0.3229], ["O", 0.7601, 0.2844, 0.1165], ["Ba", 0.2331, 0.3303, 0.1912], ["Ba", 0.5573, 0.8717, 0.7612], ["Ba", 0.054, 0.9561, 0.0316], ["Ba", 0.4208, 0.8007, 0.4904], ["O", 0.7823, 0.0785, 0.4478], ["Ba", 0.9868, 0.2617, 0.0125], ["O", 0.2052, 0.8356, 0.1325], ["O", 0.1018, 0.3447, 0.8378], ["O", 0.6694, 0.7029, 0.7834], ["Ba", 0.1142, 0.0945, 0.3042], ["O", 0.5299, 0.2326, 0.3867], ["Ba", 0.3972, 0.3791, 0.4409], ["O", 0.6755, 0.9124, 0.9359], ["O", 0.8869, 0.1178, 0.6719], ["Ti", 0.7368, 0.608, 0.7016], ["O", 0.9521, 0.7694, 0.0921], ["Ba", 0.733, 0.8557, 0.4512], ["O", 0.3395, 0.3108, 0.8477], ["Ba", 0.4389, 0.0808, 0.2787], ["O", 0.9125, 0.2651, 0.5024], ["O", 0.8993, 0.0818, 0.0091], ["Ti", 0.9491, 0.7667, 0.6902], ["O", 0.6277, 0.486, 0.3612], ["O", 0.1277, 0.1571, 0.1094], ["Ba", 0.58, 0.8533, 0.1125], ["O", 0.5996, 0.0517, 0.1656]]}, "structure_after_r2scan": {"lattice_angstrom": [[13.072, -0.049, 0.113], [-0.049, 12.455, -0.132], [0.113, -0.132, 12.108]], "sites_fractional": [["Ti", 0.2238, 0.3232, 0.7537], ["Ba", 0.5449, 0.3213, 0.1918], ["Ti", 0.9092, 0.8171, 0.2127], ["O", 0.4043, 0.6441, 0.0255], ["Ba", 0.5544, 0.3069, 0.7755], ["Ti", 0.2763, 0.8385, 0.2711], ["O", 0.5741, 0.9003, 0.5531], ["O", 0.2362, 0.4142, 0.6372], ["Ba", 0.5679, 0.5765, 0.9247], ["Ti", 0.7402, 0.3331, 0.9935], ["Ba", 0.7608, 0.5996, 0.2183], ["Ba", 0.1051, 0.6477, 0.1877], ["O", 0.4163, 0.9676, 0.9177], ["O", 0.8527, 0.4113, 0.9516], ["Ba", 0.0488, 0.8488, 0.449], ["Ba", 0.1103, 0.2842, 0.5235], ["O", 0.7003, 0.4935, 0.7488], ["Ba", 0.283, 0.1388, 0.9664], ["O", 0.9734, 0.942, 0.2429], ["O", 0.4001, 0.1956, 0.1246], ["O", 0.7227, 0.2339, 0.8807], ["O", 0.6104, 0.7006, 0.3519], ["Ba", 0.79, 0.0721, 0.1878], ["Ti", 0.8976, 0.1257, 0.5203], ["O", 0.9405, 0.8731, 0.8167], ["Ba", 0.3424, 0.0172, 0.723], ["Ba", 0.283, 0.4946, 0.9664], ["O", 0.1851, 0.9865, 0.8649], ["O", 0.2274, 0.2516, 0.3737], ["Ti", 0.6084, 0.5899, 0.4456], ["O", 0.518, 0.1104, 0.7435], ["Ba", 0.2968, 0.8093, 0.9446], ["Ba", 0.8008, 0.0448, 0.8434], ["O", 0.8777, 0.6495, 0.7395], ["Ba", 0.4363, 0.6232, 0.2305], ["O", 0.0247, 0.0686, 0.4899], ["O", 0.6119, 0.3921, 0.9965], ["Ba", 0.5507, 0.0952, 0.9802], ["O", 0.887, 0.8461, 0.5874], ["O", 0.7062, 0.6327, 0.5506], ["O", 0.1897, 0.6313, 0.8667], ["O", 0.4778, 0.5779, 0.491], ["Ba", 0.7939, 0.7714, 0.9485], ["Ba", 0.7217, 0.3029, 0.4157], ["O", 0.7734, 0.8413, 0.2106], ["O", 0.3631, 0.8071, 0.691], ["O", 0.9391, 0.7209, 0.3176], ["O", 0.6795, 0.2847, 0.613], ["Ba", 0.8323, 0.3315, 0.7153], ["O", 0.4142, 0.8529, 0.2567], ["Ba", 0.234, 0.6509, 0.6736], ["Ba", 0.0169, 0.5406, 0.9032], ["O", 0.1156, 0.4756, 0.0841], ["O", 0.2369, 0.9343, 0.3786], ["O", 0.666, 0.6604, 0.0694], ["O", 0.0749, 0.7719, 0.6446], ["O", 0.3929, 0.435, 0.2577], ["O", 0.2016, 0.1888, 0.6925], ["Ba", 0.5987, 0.1046, 0.5513], ["Ba", 0.0677, 0.0235, 0.7118], ["O", 0.2524, 0.7041, 0.3212], ["O", 0.7564, 0.2788, 0.1306], ["Ba", 0.2439, 0.3276, 0.1911], ["Ba", 0.5503, 0.8729, 0.7687], ["Ba", 0.051, 0.9492, 0.0161], ["Ba", 0.4306, 0.7899, 0.4903], ["O", 0.7875, 0.0753, 0.4421], ["Ba", 0.9996, 0.2681, 0.0162], ["O", 0.2016, 0.8487, 0.146], ["O", 0.1117, 0.3592, 0.8406], ["O", 0.6676, 0.7087, 0.7872], ["Ba", 0.1254, 0.0785, 0.2925], ["O", 0.5238, 0.2312, 0.3982], ["Ba", 0.3933, 0.3764, 0.457], ["O", 0.669, 0.9248, 0.9438], ["O", 0.8929, 0.1259, 0.6712], ["Ti", 0.7388, 0.6186, 0.6998], ["O", 0.9539, 0.7513, 0.0832], ["Ba", 0.7362, 0.8466, 0.452], ["O", 0.3377, 0.3245, 0.8389], ["Ba", 0.4336, 0.0793, 0.2873], ["O", 0.9083, 0.2686, 0.4941], ["O", 0.9096, 0.0846, 0.0022], ["Ti", 0.9451, 0.7807, 0.6988], ["O", 0.6486, 0.4812, 0.3521], ["O", 0.1368, 0.1578, 0.1025], ["Ba", 0.5834, 0.8484, 0.133], ["O", 0.5988, 0.0486, 0.182]]}, "run_times": ["r²SCAN and HSE06 on the channel's crystal in our DFT code (8 atoms): 8 s on 16 vCPUs (Intel Xeon).", "melt, quench and vibrations of the glass with PET-MAD, 6 runs (88 atoms): 567 to 1,671 s each on 4 vCPUs (AMD EPYC, Intel Xeon).", "r²SCAN relaxation of the glass in our DFT code, 6 runs (88 atoms): 471 to 1,022 s each on 16 vCPUs (Intel Xeon).", "levels of the glass in our DFT code, once with HSE06 and twice with dielectric-dependent PBE0, 6 runs (88 atoms): 453 to 738 s each on 16 vCPUs (Intel Xeon).", "melt and quench of the insulator on the channel with PET-MAD, 10 runs (268 atoms): 970 to 1,612 s each on 16 vCPUs (AMD EPYC).", "r²SCAN relaxation of the stack in our DFT code, 10 runs (364 atoms): 248 to 932 s each on 16 vCPUs (AMD EPYC, Intel Xeon)."]}